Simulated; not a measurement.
{"formula": "RbCrP2O7", "space_group": "P2_1/c", "property": "orbital make-up of the electronic states", "method": {"name": "r²SCAN+U (U = 1 eV on Cr), with Löwdin's projections of the states", "program": "our DFT code", "known_error": "In our tests on eleven compounds of Cr to Ni, VASP's U, which acts on other orbitals than our DFT code's, gave the d states 1 to 9 points more of the valence edge, in one made the lowest empty state another band's, and moved the d states' centre up by up to 0.4 eV and the anion's p down by up to 0.6 in the five where those were compared, while another choice of orbitals often changes a share by 10 to 60% of itself."}, "notes": ["Our DFT code projects the states on free atoms' orbitals, made orthogonal by Löwdin's method, and our own script averages over energy, so counts and shares are approximate.", "A shell's centre is the mean energy of the middle 80% of its filled states, over all its element's atoms, and its marks are the means around their 10% and 90% points. Its count includes its share of the bonds, so a formally empty shell has one too.", "What a shell has below the lowest energy that is counted, as in the 2s bands of N, O and F, is left out, so its count can be short.", "Energies are from the valence-band top, and states are counted down to −12 eV, or −17 for Rb 4p. A shell may have gaps between its marks, so its centre is a mean and needn't be a level. Weight in a distant band can pull a mark far out, and the centre too.", "The U lowers the filled states of the shell that it acts on and raises the empty ones, so these figures depend on its size.", "The shares of the highest filled and the lowest empty state are means over any states that are degenerate with them. Those within 0.3 eV can differ, since a flatter band nearby can outweigh that state.", "The rest of the states lies in shells that aren't named, such as most elements' outer s, or in no orbital, as between the atoms. Most metals' empty p shells aren't projected on, so their neighbours' counts and shares take in part of that weight.", "These states are calculated without spin–orbit coupling, which would split Rb 4p.", "The remaining notes are on the crystal's structure and ground state.", "In our tests on oxides, the gap in r²SCAN with a U missed measured ones by 0.5 eV on average, and was about as often too wide as too narrow.", "r²SCAN+U can choose the wrong magnetic order, or give one to a crystal that really has none."], "structure": {"cell": {"a": 7.485, "b": 9.921, "c": 8.255, "beta": 106}, "sites": [["Rb", "4e", 0.185, 0.1864, 0.0506], ["Cr", "4e", 0.2373, 0.6005, 0.2608], ["P", "4e", 0.1309, 0.5964, 0.8327], ["P", "4e", 0.4339, 0.6328, 0.6887], ["O", "4e", 0.009, 0.5014, 0.2747], ["O", "4e", 0.0866, 0.7372, 0.758], ["O", "4e", 0.1454, 0.5898, 0.0166], ["O", "4e", 0.3189, 0.6037, 0.5111], ["O", "4e", 0.3299, 0.5537, 0.8089], ["O", "4e", 0.3706, 0.0757, 0.7663], ["O", "4e", 0.4439, 0.7188, 0.2402]], "relaxed_in": "r²SCAN+U (U = 1 eV on Cr)", "starting_structure": "a measured one from the Crystallography Open Database"}, "values": {"filled_shells": {"Rb 4p": {"electrons_per_atom": 6.0, "centre_eV": -8.79, "lower_mark_eV": -8.9, "upper_mark_eV": -8.3}, "Cr 3d": {"electrons_per_atom": 4.0, "centre_eV": -2.14, "lower_mark_eV": -6.0, "upper_mark_eV": -0.1}, "P 3p": {"electrons_per_atom": 1.1, "centre_eV": -5.82, "lower_mark_eV": -9.0, "upper_mark_eV": -2.6}, "O 2p": {"electrons_per_atom": 5.0, "centre_eV": -3.49, "lower_mark_eV": -7.2, "upper_mark_eV": -1.1}}, "shares_within_0.3_eV_of_the_valence_band_top_percent": {"Cr 3d": 51, "O 2p": 45, "P 3p": 1, "the rest": 3}, "shares_within_0.3_eV_of_the_conduction_band_bottom_percent": {"Cr 3d": 71, "O 2p": 13, "P 3p": 2, "the rest": 14}, "shares_of_the_highest_filled_state_percent": {"O 2p": 49, "Cr 3d": 47, "P 3p": 1, "the rest": 3}, "shares_of_the_lowest_empty_state_percent": {"Cr 3d": 72, "O 2p": 12, "P 3p": 2, "the rest": 14}}, "ground_state": {"method": "r²SCAN+U", "program": "our DFT code", "energy_above_hull_meV_per_atom": 0, "magnetic_order": "antiferromagnetic"}, "notes_on_the_results": {"notes": ["The highest energy at which Rb 4p holds most of the states is −8.70 eV, and the next band begins 0.10 eV above that."]}, "run_times": {"this_property": ["Our DFT code, r²SCAN+U single point with density of states (44 atoms, 48 k-points, 336-point k-mesh for the density of states, spin-polarised): 10 min on 16 vCPUs (AMD EPYC)."]}}